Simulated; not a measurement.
{"formula": "KNaLaTaO5", "space_group": "P4/nmm", "property": "electric field gradients and quadrupole couplings", "method": {"name": "r²SCAN", "program": "dft", "known_error": "In our tests on 74 crystals, 83 quadrupole couplings of various elements lay typically 10% from the measured ones, and within 25% four times in five, though small ones can be far off."}, "notes": ["The gradients are for atoms at rest. Vzz is the tensor's principal value of largest size. A coupling is the size of eQVzz/h, for the isotope's tabulated quadrupole moment Q (Stone, IAEA, INDC(NDS)-0833, 2021). A site's number counts its element's sites in the structure's order.", "Spin–orbit coupling is left out, which can move the gradients at and beside Ta. In our tests it moved some heavy elements' by next to nothing, and Bi's in Bi₂Se₃ by over half.", "The remaining notes are on the crystal's structure and ground state.", "In a wide-gap oxide of Ti, V, Nb, Ta, Mo or W, the gap in r²SCAN is typically 0 to 15% below the measured edge of absorption, by our tests."], "values": {"sites": {"K": {"Vzz_1e21_V_per_m2": 1.67, "asymmetry": 0.0, "isotope": "39K", "quadrupole_coupling_size_MHz": 2.43, "highest_NQR_line_MHz": 1.22}, "Na": {"Vzz_1e21_V_per_m2": 0.61, "asymmetry": 0.0, "Vzz_axis": "along c (towards a neighbouring O)", "isotope": "23Na", "quadrupole_coupling_size_MHz": 1.53, "highest_NQR_line_MHz": 0.765}, "La": {"Vzz_1e21_V_per_m2": 0.65, "asymmetry": 0.0, "isotope": "139La", "quadrupole_coupling_size_MHz": 3.25, "highest_NQR_line_MHz": 0.697}, "Ta": {"Vzz_1e21_V_per_m2": 24.0, "asymmetry": 0.0, "isotope": "181Ta", "quadrupole_coupling_size_MHz": 1837, "highest_NQR_line_MHz": 394}, "O1": {"Vzz_1e21_V_per_m2": -0.113, "asymmetry": 0.0, "isotope": "17O", "quadrupole_coupling_size_MHz": 0.07, "highest_NQR_line_MHz": 0.021}, "O2": {"Vzz_1e21_V_per_m2": 2.08, "asymmetry": 0.79, "isotope": "17O", "quadrupole_coupling_size_MHz": 1.29, "highest_NQR_line_MHz": 0.352}}}, "structure": {"origin_choice": 2, "cell": {"a": 5.801, "c": 8.272}, "sites": [["K", "2a", 0.75, 0.25, 0], ["Na", "2c", 0.25, 0.25, 0.2408], ["La", "2b", 0.75, 0.25, 0.5], ["Ta", "2c", 0.25, 0.25, 0.7463], ["O", "2c", 0.25, 0.25, 0.9684], ["O", "8j", 0.0218, 0.0218, 0.6763]], "relaxed_in": "r²SCAN", "starting_structure": "a calculated one from the Materials Project"}, "ground_state": {"method": "r²SCAN", "program": "dft", "energy_above_hull_meV_per_atom": 0, "magnetic_order": "none"}, "run_times": {"this_property": ["r²SCAN single point with electric field gradients (18 atoms, 150 k-points): 15 s on 4 vCPUs (AMD EPYC)."]}}